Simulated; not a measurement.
{"formula": "UCoAs2", "space_group": "P4/nmm", "property": "orbital make-up of the electronic states", "method": {"name": "r²SCAN, with Löwdin's projections of the states", "program": "our DFT code", "known_error": "In our tests on 61 crystals, our DFT code and VASP agreed within 0.05 eV on a centre and 1 point on a share nine times in ten, but another choice of orbitals often changes a share by 10 to 60% of itself, and typically moves a centre by 0.1 eV, or by 0.3 for an early metal's d and 0.7 for a metal's p."}, "notes": ["Our DFT code projects the states on free atoms' orbitals, made orthogonal by Löwdin's method, and our own script averages over energy, so counts and shares are approximate.", "A shell's centre is the mean energy of the middle 80% of its filled states, over all its element's atoms, and its marks are the means around their 10% and 90% points. Its count includes its share of the bonds, so a formally empty shell has one too.", "Energies are from the Fermi level, and states are counted down to −12 eV, or −17 for U 6d, As 4s and As 4p. A shell may have gaps between its marks, so its centre is a mean and needn't be a level. Weight in a distant band can pull a mark far out, and the centre too.", "In reality the 5f states of U are much changed by spin–orbit coupling and by correlation, which are left out, so their figures are only a rough guide.", "Densities of states are of both spins, and are converged to about 5%, except beside narrow peaks and in dips. Those at the Fermi level are averaged over about 0.1 eV, so beside a steep edge they take in its tail.", "The rest of the states lies in shells that aren't named, such as most elements' outer s, or in no orbital, as between the atoms. Most metals' empty p shells aren't projected on, so their neighbours' counts and shares take in part of that weight.", "The d shell of U is wide enough to take in part of the neighbours' states, so its weight in the filled states and at the Fermi level can be too high.", "The remaining notes are on the crystal's structure and ground state.", "A partly filled 5f shell has several states in r²SCAN, and a calculation can end in one that is up to 0.1 eV per atom above the lowest, with another gap and another ranking of the magnetic orders. In our tests, r²SCAN's volumes for metals with moments on uranium ran from 4% too small to 7% too large.", "DFT can miss strong correlation in the 5f bands of uranium, so the real states at the Fermi level may be quite different.", "r²SCAN can give a metal moments that are too large, or that the real one lacks, and can choose the wrong order."], "caution": "The crystal's structure or ground state is in some doubt; see the notes after the results.", "structure": {"origin_choice": 2, "cell": {"a": 4.016, "c": 8.989}, "sites": [["U", "2c", 0.25, 0.25, 0.2484], ["Co", "2a", 0.75, 0.25, 0], ["As", "2b", 0.75, 0.25, 0.5], ["As", "2c", 0.25, 0.25, 0.8518]], "relaxed_in": "r²SCAN", "starting_structure": "a measured one from the Crystallography Open Database"}, "values": {"filled_shells": {"U 6d": {"electrons_per_atom": 2.9, "centre_eV": null, "lower_mark_eV": null, "upper_mark_eV": -0.9}, "U 5f": {"electrons_per_atom": 2.9, "centre_eV": -1.02, "lower_mark_eV": -2.9, "upper_mark_eV": -0.2}, "Co 3d": {"electrons_per_atom": 7.8, "centre_eV": -2.25, "lower_mark_eV": -4.3, "upper_mark_eV": -0.8}, "As 4s": {"electrons_per_atom": 1.5, "centre_eV": -11.29, "lower_mark_eV": -12.5, "upper_mark_eV": -6.8}, "As 4p": {"electrons_per_atom": 3.4, "centre_eV": -3.59, "lower_mark_eV": -6.0, "upper_mark_eV": -1.2}}, "states_at_the_fermi_level_per_eV_per_atom": 0.56, "mean_states_per_eV_per_atom_in_ranges_from_the_fermi_level": {"−1.5 to 0 eV": 1.15, "−0.3 to 0 eV": 0.69, "0 to 0.3 eV": 0.5, "0 to 1.5 eV": 1.37}, "shares_at_the_fermi_level_percent": {"U 5f": 54, "Co 3d": 20, "As 4p": 15, "U 6d": 8, "As 4s": 1, "the rest": 2}, "states_at_the_fermi_level_per_eV_per_atom_of_its_element": {"U 6d": 0.18, "U 5f": 1.21, "Co 3d": 0.44, "As 4s": 0.014, "As 4p": 0.17}}, "ground_state": {"method": "r²SCAN", "program": "our DFT code", "energy_above_hull_meV_per_atom": 0, "magnetic_order": "ferrimagnetic", "kind_of_order_is_decided_in_this_method": false}, "notes_on_the_results": {"notes": ["Part of U 6d lies far down, among the s bands, which pull its lower mark down to −11.0 eV, and can pull its centre too, which comes out at −3.90 eV, so neither is given as a value.", "Within 1.5 eV of the Fermi level the density of states, per eV and atom and averaged over about 0.1 eV, is highest (2.73) at the upper end of that range. Within 1.5 eV of the Fermi level it is lowest (0.47) at +0.15 eV.", "The remaining notes are on the crystal's structure and ground state.", "The ground state's moments on uranium are the spins alone, without the orbital moments that spin–orbit coupling brings. The real moments on uranium, and their order, may be quite different, and in many such metals they vanish.", "The magnetic order is undecided, since the lowest states are too close to rank with confidence."]}, "run_times": {"this_property": ["Our DFT code, r²SCAN single point with density of states (8 atoms, 324 k-points, 2,048-point k-mesh for the density of states, spin-polarised): 29 s on 16 vCPUs (AMD EPYC)."]}}